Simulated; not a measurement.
{"material": "Ag(111) on SiO₂(100) (rutile structure)", "family": "metal films on oxides and halides", "design": {"metal": "Ag(111)", "substrate": "r-SiO2(100)"}, "interface": "Ag(111) on SiO₂(100) (rutile structure)", "metal_structure": "fcc", "model": "A clean film on a clean face, at 0 K. It is strained to a common cell with at least six of its atoms to a layer, and never to a smaller one or a multiple of that, even where the two lattices match, so it usually meets the face at many different sites. The work of adhesion is the work to part them, or twice the metal's surface energy if that is less. The contact angle follows from it by the Young–Dupré equation.", "method": "r²SCAN+rVV10 with PAW at 450 eV, in the DFT code. The learned potential PET-MAD searched for the face's reconstruction and the film's placing, and DFT relaxed the lowest that it found, with the ceramic's lower half held and the film's outer layers rigid. There is no dipole correction. Each material's crystal and surface energy, and an insulator's band edges, were calculated once beforehand, and aren't among this design's timed runs.", "check_against_measurements": {"summary": "The work of adhesion was compared with published wetting, mostly read at second hand (Harding 1970, Ogino 1973, Li 1992, Gladkikh 2015, and others). Nearly all is of liquid drops, whose works were divided by 0.78, the median ratio of the liquids' measured tensions to the calculated surface energies. On 46 pairs, changes were 0.73 J/m² off, against 0.84 for predicting none, but changes of substrate alone were no better than predicting none, and Fe, Co and Ni on silica came out about 1 J/m² too low. So the least change is supported only for a change of metal. A single contact angle, fitted to all pairs, does better, at 0.60. Pairs that reacted in the laboratory were left out, though some are allowed here, such as Ti on MgO. The angle was not scored, and the height and the barrier are unchecked. Three pairs that were found later, on Y₂O₃ and BaTiO₃, were missed by 0.4 to 0.6 J/m², and leave those figures nearly as they are. Only 16 of the listed crystals were compared, so the rest are unchecked, as are films of Sb, Bi and compounds.", "properties": {"work of adhesion": {"bar": "missed, with an error in a change of 0.73 J/m² where at most 0.45 was allowed, and 73% of signs right where 80% were needed", "least_change_taken_as_resolved": "0.8 J/m²"}}, "failed": {"a work of adhesion's change between two substrates": "an error in a change of 0.68 J/m², against a bar of 0.45 and 0.60 for predicting no change"}}, "work_of_adhesion_J_per_m2": 0.37, "work_to_part_J_per_m2": 0.37, "work_to_part_before_sides_relax_J_per_m2": 0.38, "work_to_part_by_PET_MAD_J_per_m2": 0.32, "given_back_as_sides_relax_J_per_m2": {"film": 0.0, "ceramic": 0.0}, "contact_angle_degrees": 134, "metal_surface_energy_J_per_m2": 1.24, "ceramic_surface_energy_mean_of_both_faces_J_per_m2": 1.63, "first_layer_above_highest_ceramic_atom_angstrom": 2.78, "first_layer_to_nearest_ceramic_atom": {"Ag–O": {"least_angstrom": 2.84, "mean_angstrom": 3.12, "film_atoms": 12, "film_atoms_near_the_least": 7, "near_means_within_angstrom": 0.35}, "Ag–Si": {"least_angstrom": 3.73, "mean_angstrom": 3.95, "film_atoms": 12, "film_atoms_near_the_least": 8, "near_means_within_angstrom": 0.35}}, "in_the_top_angstrom_of_a_cell_of_the_bare_face": "1 O and 1 Si", "area_angstrom2": 89.1, "film_principal_strains": [0.0327, -0.0001], "angle_as_laid_between_film_shortest_in_plane_bond_and_face_shortest_repeat_degrees": 13.5, "k_mesh": [3, 3, 1], "electron_barrier_with_HSE06_edges_eV": 2.16, "ceramic_HSE06_gap_on_its_mesh_eV": 7.74, "barrier_range_over_the_middle_atoms_eV": 0.05, "barrier_definition": "The bulk's HSE06 conduction edge, lined up on the electrostatic potential at the slab's middle atoms, less the slab's r²SCAN+rVV10 Fermi level. The range is the span of those atoms' line-ups. That span is between single sites of a thin, relaxed slab, and isn't the mean's error. In 173 test designs the innermost atoms alone moved the mean by at most about 0.25 eV.", "bulk_HSE06_and_r2SCAN_edges_seconds_on_16_CPUs": 4, "crystals": ["SiO₂ is indexed in P42/mnm, with a = 4.175 Å, c = 2.668 Å, as DFT relaxed it. It started from the Crystallography Open Database's entry 9005796, which PET-MAD relaxed first."], "structure_relaxed_by_PET_MAD": {"cell_angstrom": [[-8.351, 2.668, 0.0], [0.0, -10.672, 0.0], [0.0, 0.0, 28.832]], "elements": ["O", "O", "O", "O", "O", "O", "O", "O", "Si", "Si", "Si", "Si", "Si", "Si", "Si", "Si", "O", "O", "O", "O", "O", "O", "O", "O", "O", "O", "O", "O", "O", "O", "O", "O", "Si", "Si", "Si", "Si", "Si", "Si", "Si", "Si", "O", "O", "O", "O", "O", "O", "O", "O", "O", "O", "O", "O", "O", "O", "O", "O", "Si", "Si", "Si", "Si", "Si", "Si", "Si", "Si", "O", "O", "O", "O", "O", "O", "O", "O", "O", "O", "O", "O", "O", "O", "O", "O", "Si", "Si", "Si", "Si", "Si", "Si", "Si", "Si", "O", "O", "O", "O", "O", "O", "O", "O", "Ag", "Ag", "Ag", "Ag", "Ag", "Ag", "Ag", "Ag", "Ag", "Ag", "Ag", "Ag", "Ag", "Ag", "Ag", "Ag", "Ag", "Ag", "Ag", "Ag", "Ag", "Ag", "Ag", "Ag", "Ag", "Ag", "Ag", "Ag", "Ag", "Ag", "Ag", "Ag", "Ag", "Ag", "Ag", "Ag", "Ag", "Ag", "Ag", "Ag", "Ag", "Ag", "Ag", "Ag", "Ag", "Ag", "Ag", "Ag"], "positions_angstrom": [[-3.599, -6.671, 5.5], [-7.774, -6.671, 5.5], [-3.599, -4.003, 5.5], [-7.774, -4.003, 5.5], [-3.599, -1.336, 5.5], [-7.774, -1.336, 5.5], [-3.599, -9.339, 5.5], [-7.774, 1.332, 5.5], [-8.251, -5.337, 6.406], [-4.075, -8.005, 6.406], [-8.251, -2.669, 6.406], [-4.075, -5.337, 6.406], [-8.251, -0.002, 6.406], [-4.075, -2.669, 6.406], [-8.251, -8.005, 6.406], [-4.075, -0.002, 6.406], [-0.924, -6.67, 7.15], [-5.099, -6.67, 7.15], [-0.924, -4.002, 7.15], [-5.099, -4.002, 7.15], [-0.924, -1.334, 7.15], [-5.099, -1.334, 7.15], [-0.924, -9.338, 7.15], [-5.099, 1.333, 7.15], [-2.939, -8.004, 7.694], [-7.115, -8.004, 7.694], [-2.939, -5.336, 7.694], [-7.115, -5.336, 7.694], [-2.939, -2.668, 7.694], [-7.115, -2.668, 7.694], [-2.939, -0.001, 7.694], [-7.115, -0.001, 7.694], [-2.08, -6.67, 8.477], [-6.256, -6.67, 8.477], [-2.08, -4.002, 8.477], [-6.256, -4.002, 8.477], [-2.08, -1.334, 8.477], [-6.256, -1.334, 8.477], [-2.08, -9.338, 8.477], [-6.256, 1.334, 8.477], [-1.277, -8.004, 9.29], [-5.452, -8.004, 9.29], [-1.277, -5.336, 9.29], [-5.452, -5.336, 9.29], [-1.277, -2.668, 9.29], [-5.452, -2.668, 9.29], [-1.277, -0.0, 9.29], [-5.452, -0.0, 9.29], [-3.364, -6.671, 9.803], [-7.539, -6.669, 9.802], [-3.363, -4.002, 9.803], [-7.538, -4.001, 9.803], [-3.362, -1.335, 9.805], [-7.537, -1.334, 9.802], [-3.364, -9.339, 9.805], [-7.538, 1.334, 9.802], [-8.366, -5.334, 10.567], [-4.191, -8.006, 10.569], [-8.365, -2.667, 10.566], [-4.19, -5.338, 10.567], [-8.365, 0.001, 10.566], [-4.189, -2.67, 10.568], [-8.365, -8.002, 10.567], [-4.19, -0.002, 10.57], [-0.876, -6.666, 11.379], [-5.053, -6.675, 11.384], [-0.875, -3.998, 11.378], [-5.052, -4.006, 11.38], [-0.876, -1.33, 11.38], [-5.05, -1.338, 11.382], [-0.877, -9.333, 11.381], [-5.051, 1.33, 11.386], [-3.037, -8.001, 11.944], [-7.213, -8.006, 11.942], [-3.038, -5.333, 11.941], [-7.215, -5.337, 11.943], [-3.035, -2.666, 11.948], [-7.213, -2.67, 11.946], [-3.035, 0.002, 11.95], [-7.211, -0.002, 11.943], [-2.025, -6.653, 12.637], [-6.202, -6.68, 12.643], [-2.018, -3.988, 12.639], [-6.199, -4.015, 12.64], [-2.017, -1.322, 12.645], [-6.198, -1.349, 12.64], [-2.022, -9.323, 12.642], [-6.203, 1.321, 12.644], [-1.532, -7.984, 13.588], [-5.72, -8.021, 13.597], [-1.528, -5.319, 13.583], [-5.71, -5.351, 13.589], [-1.518, -2.653, 13.584], [-5.702, -2.687, 13.585], [-1.521, 0.018, 13.588], [-5.711, -0.02, 13.592], [-6.506, -8.343, 16.276], [-9.293, -7.502, 16.251], [-8.602, -10.376, 16.277], [-7.892, -13.258, 16.329], [-7.191, -5.47, 16.315], [-12.069, -6.586, 16.35], [-11.388, -9.479, 16.353], [-10.68, -12.384, 16.315], [-9.975, -4.615, 16.27], [-5.817, -11.218, 16.267], [-13.464, -11.451, 16.278], [-12.754, -3.693, 16.324], [-6.082, -6.738, 18.642], [-8.866, -5.854, 18.614], [-8.171, -8.73, 18.605], [-7.475, -11.613, 18.624], [-6.774, -14.517, 18.64], [-11.641, -4.944, 18.643], [-10.943, -7.844, 18.65], [-10.252, -10.743, 18.645], [-9.562, -13.639, 18.634], [-13.747, -6.949, 18.637], [-13.06, -9.831, 18.632], [-12.354, -12.717, 18.63], [-5.663, -5.101, 20.979], [-8.447, -4.212, 20.979], [-7.751, -7.102, 20.979], [-7.055, -9.992, 20.979], [-6.359, -12.882, 20.979], [-11.23, -3.322, 20.979], [-10.534, -6.212, 20.979], [-9.839, -9.103, 20.979], [-9.143, -11.993, 20.979], [-13.318, -5.323, 20.979], [-12.622, -8.213, 20.979], [-11.926, -11.104, 20.979], [-6.591, -8.362, 23.332], [-9.375, -7.472, 23.332], [-8.679, -10.362, 23.332], [-7.983, -13.253, 23.332], [-7.287, -5.471, 23.332], [-12.158, -6.583, 23.332], [-11.462, -9.473, 23.332], [-10.766, -12.363, 23.332], [-10.07, -4.582, 23.332], [-5.895, -11.252, 23.332], [-13.55, -11.474, 23.332], [-12.854, -3.693, 23.332]]}, "structure_relaxed_by_DFT": {"cell_angstrom": [[-8.351, 2.668, 0.0], [0.0, -10.672, 0.0], [0.0, 0.0, 28.832]], "elements": ["O", "O", "O", "O", "O", "O", "O", "O", "Si", "Si", "Si", "Si", "Si", "Si", "Si", "Si", "O", "O", "O", "O", "O", "O", "O", "O", "O", "O", "O", "O", "O", "O", "O", "O", "Si", "Si", "Si", "Si", "Si", "Si", "Si", "Si", "O", "O", "O", "O", "O", "O", "O", "O", "O", "O", "O", "O", "O", "O", "O", "O", "Si", "Si", "Si", "Si", "Si", "Si", "Si", "Si", "O", "O", "O", "O", "O", "O", "O", "O", "O", "O", "O", "O", "O", "O", "O", "O", "Si", "Si", "Si", "Si", "Si", "Si", "Si", "Si", "O", "O", "O", "O", "O", "O", "O", "O", "Ag", "Ag", "Ag", "Ag", "Ag", "Ag", "Ag", "Ag", "Ag", "Ag", "Ag", "Ag", "Ag", "Ag", "Ag", "Ag", "Ag", "Ag", "Ag", "Ag", "Ag", "Ag", "Ag", "Ag", "Ag", "Ag", "Ag", "Ag", "Ag", "Ag", "Ag", "Ag", "Ag", "Ag", "Ag", "Ag", "Ag", "Ag", "Ag", "Ag", "Ag", "Ag", "Ag", "Ag", "Ag", "Ag", "Ag", "Ag"], "positions_angstrom": [[-3.599, -6.671, 5.5], [-7.774, -6.671, 5.5], [-3.599, -4.003, 5.5], [-7.774, -4.003, 5.5], [-3.599, -1.336, 5.5], [-7.774, -1.336, 5.5], [-3.599, -9.339, 5.5], [-7.774, 1.332, 5.5], [-8.251, -5.337, 6.406], [-4.075, -8.005, 6.406], [-8.251, -2.669, 6.406], [-4.075, -5.337, 6.406], [-8.251, -0.002, 6.406], [-4.075, -2.669, 6.406], [-8.251, -8.005, 6.406], [-4.075, -0.002, 6.406], [-0.924, -6.67, 7.15], [-5.099, -6.67, 7.15], [-0.924, -4.002, 7.15], [-5.099, -4.002, 7.15], [-0.924, -1.334, 7.15], [-5.099, -1.334, 7.15], [-0.924, -9.338, 7.15], [-5.099, 1.333, 7.15], [-2.939, -8.004, 7.694], [-7.115, -8.004, 7.694], [-2.939, -5.336, 7.694], [-7.115, -5.336, 7.694], [-2.939, -2.668, 7.694], [-7.115, -2.668, 7.694], [-2.939, -0.001, 7.694], [-7.115, -0.001, 7.694], [-2.08, -6.67, 8.477], [-6.256, -6.67, 8.477], [-2.08, -4.002, 8.477], [-6.256, -4.002, 8.477], [-2.08, -1.334, 8.477], [-6.256, -1.334, 8.477], [-2.08, -9.338, 8.477], [-6.256, 1.334, 8.477], [-1.277, -8.004, 9.29], [-5.452, -8.004, 9.29], [-1.277, -5.336, 9.29], [-5.452, -5.336, 9.29], [-1.277, -2.668, 9.29], [-5.452, -2.668, 9.29], [-1.277, 0.0, 9.29], [-5.452, 0.0, 9.29], [-3.361, -6.67, 9.777], [-7.536, -6.669, 9.776], [-3.36, -4.002, 9.777], [-7.536, -4.001, 9.776], [-3.36, -1.335, 9.778], [-7.535, -1.334, 9.777], [-3.36, -9.339, 9.777], [-7.536, 1.334, 9.776], [-8.348, -5.334, 10.58], [-4.173, -8.005, 10.581], [-8.348, -2.667, 10.58], [-4.173, -5.337, 10.581], [-8.348, 0.001, 10.58], [-4.172, -2.67, 10.582], [-8.348, -8.002, 10.58], [-4.172, -0.002, 10.582], [-0.862, -6.667, 11.356], [-5.037, -6.673, 11.358], [-0.861, -3.999, 11.355], [-5.037, -4.004, 11.357], [-0.861, -1.331, 11.356], [-5.036, -1.337, 11.358], [-0.862, -9.334, 11.356], [-5.036, 1.331, 11.358], [-3.019, -8.002, 11.918], [-7.195, -8.004, 11.917], [-3.02, -5.335, 11.919], [-7.195, -5.336, 11.917], [-3.018, -2.667, 11.922], [-7.196, -2.668, 11.922], [-3.018, 0.001, 11.921], [-7.194, -0.001, 11.919], [-1.997, -6.661, 12.649], [-6.174, -6.678, 12.652], [-1.993, -3.994, 12.652], [-6.172, -4.011, 12.651], [-1.992, -1.327, 12.654], [-6.171, -1.344, 12.652], [-1.996, -9.329, 12.651], [-6.173, 1.325, 12.652], [-1.492, -7.992, 13.548], [-5.672, -8.014, 13.552], [-1.488, -5.326, 13.547], [-5.669, -5.346, 13.549], [-1.482, -2.659, 13.548], [-5.665, -2.68, 13.549], [-1.486, 0.012, 13.55], [-5.668, -0.012, 13.551], [-6.514, -8.36, 16.34], [-9.276, -7.501, 16.317], [-8.589, -10.389, 16.318], [-7.897, -13.264, 16.328], [-7.204, -5.475, 16.344], [-12.065, -6.594, 16.354], [-11.386, -9.482, 16.357], [-10.702, -12.382, 16.344], [-9.984, -4.608, 16.334], [-5.809, -11.243, 16.333], [-13.456, -11.472, 16.329], [-12.756, -3.707, 16.34], [-6.081, -6.738, 18.648], [-8.871, -5.854, 18.641], [-8.176, -8.742, 18.634], [-7.478, -11.629, 18.636], [-6.778, -14.517, 18.642], [-11.65, -4.956, 18.65], [-10.947, -7.851, 18.649], [-10.254, -10.744, 18.646], [-9.563, -13.633, 18.641], [-13.741, -6.957, 18.649], [-13.052, -9.844, 18.648], [-12.356, -12.734, 18.646], [-5.664, -5.095, 20.956], [-8.447, -4.206, 20.956], [-7.751, -7.096, 20.956], [-7.055, -9.986, 20.956], [-6.36, -12.876, 20.956], [-11.231, -3.316, 20.956], [-10.535, -6.207, 20.956], [-9.839, -9.097, 20.956], [-9.143, -11.987, 20.956], [-13.318, -5.317, 20.956], [-12.623, -8.208, 20.956], [-11.927, -11.098, 20.956], [-6.591, -8.356, 23.309], [-9.375, -7.466, 23.309], [-8.679, -10.357, 23.309], [-7.983, -13.247, 23.309], [-7.287, -5.466, 23.309], [-12.159, -6.577, 23.309], [-11.463, -9.467, 23.309], [-10.767, -12.358, 23.309], [-10.071, -4.576, 23.309], [-5.896, -11.246, 23.309], [-13.55, -11.468, 23.309], [-12.854, -3.687, 23.309]]}, "run_times": ["search of a film's placings with PET-MAD (144 atoms): 60 s on 16 vCPUs (Intel Xeon).", "r²SCAN+rVV10 relaxation of a slab, 5 runs (48 to 144 atoms): 78 to 627 s each on 16 vCPUs (AMD EPYC, Intel Xeon).", "r²SCAN+rVV10 levels of a slab (144 atoms): 140 s on 16 vCPUs (Intel Xeon)."]}